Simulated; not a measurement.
{"formula": "K2Be2F7", "space_group": "C2/m", "property": "Bader charges", "method": {"name": "r²SCAN, with Bader's analysis of the density", "program": "our DFT code", "known_error": "In our tests on over 100 crystals, our DFT code's and VASP's mean charges of an element differed by 0.01 e in the median, and by about 0.3 e at most, in perchlorates, where our DFT code's match a calculation with all the electrons."}, "notes": ["Sites are numbered by element in the order of the structure's list, and are given only where an element's atoms differ by 0.05 e or more.", "A Bader charge is not an oxidation state: in a salt it's usually smaller, and in an alloy it also counts how the atoms share the space.", "Our own script averages the atoms' charges, and gives any maximum of the density on a bond between two like atoms of a non-metal or metalloid to those atoms.", "Electrons between the atoms, as in an electride, count as an atom's unless the density has a maximum there.", "The remaining notes are on the crystal's structure and ground state.", "r²SCAN can give a metal moments that are too large, or that the real one lacks, and can choose the wrong order."], "caution": "The crystal's structure or ground state is in some doubt; see the notes after the results.", "values": {"mean_charges_e": {"K": 0.92, "Be": 1.78, "F": -0.77}, "charges_of_unlike_sites_e": {"F1": -0.91, "F2": -0.89, "F3": -0.68}, "mean_basin_volumes_Å3": {"K": 19.4, "Be": 1.3, "F": 15.5}}, "structure": {"cell": {"a": 7.323, "b": 8.182, "c": 5.015, "beta": 94.93}, "sites": [["K", "4g", 0, 0.2507, 0], ["Be", "4i", 0.218, 0, 0.5294], ["F", "2c", 0, 0, 0.5], ["F", "4i", 0.2771, 0, 0.8235], ["F", "8j", 0.2143, 0.3565, 0.6362]], "relaxed_in": "r²SCAN", "starting_structure": "a calculated one from the Alexandria database"}, "ground_state": {"method": "r²SCAN", "program": "our DFT code", "energy_above_hull_meV_per_atom": 69, "magnetic_order": "ferromagnetic", "kind_of_order_is_decided_in_this_method": false}, "notes_on_the_results": {"notes": ["The remaining notes are on the crystal's structure and ground state.", "The magnetic order is undecided, since the lowest states are too close to rank with confidence.", "The crystal's carriers and moments are those of holes in its anions' p bands. A functional without exact exchange spreads such holes too far, and so can a hybrid on the same symmetric structure. A real crystal would probably trap them, on single anions or in bonds between two, and not be a magnetic metal."]}, "run_times": {"this_property": ["Our DFT code, r²SCAN single point with Bader charges (11 atoms, 600 k-points, spin-polarised): 45 s on 16 vCPUs (Intel Xeon)."]}}